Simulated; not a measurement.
{"material": "amorphous Ta₀.₆Y₀.₄O₂.₁ on 4H-SiC", "family": "amorphous insulators on GaN and silicon carbide", "design": {"channel": "4H-SiC", "host": "Ta", "guest": "Y", "share": 0.4, "nitrogen": 0}, "what": "one cell of amorphous Ta₀.₆Y₀.₄O₂.₁", "formula": "Ta19Y13O67", "method": "Quenched from the melt with the learned potential PET-MAD, which also gave the vibrations, and relaxed with its cell in r²SCAN (our DFT code). The gap with vibrations is from one snapshot, so its difference from the gap at rest is noisy. A gap is at Γ. It passes over one filled level for every 20 anions, and up to as many empty ones that are spread over fewer than ten atoms. The optical permittivity is from r²SCAN in VASP.", "check_against_measurements": {"summary": "Barriers for holes were compared with 18 photoemission values from three groups, mostly of simple oxides on GaN. A change of insulator within one group's values was 0.63 eV off, against 1.03 eV for predicting no change, but among the metal oxides alone it was hardly better than predicting no change. Barriers for electrons failed the same check (1.6 eV off, no better than no change), and oxynitrides, the interface's own dipole and the other properties are unchecked.", "properties": {"barrier for holes": {"bar": "missed, with an error in a change of 0.63 eV, where 0.5 was allowed and predicting no change gives 1.03", "least_change_taken_as_resolved": "0.65 eV"}}, "failed": {"barrier for electrons": "an error in a change of 1.63 eV, against a bar of 0.50 and 1.60 for predicting no change"}}, "known_limit": "Against 12 measured cases on GaN and SiC, ten of this method's conduction edges were within about 0.8 eV, as often high as low. MgO's was about 3 eV too low, and that of an oxide of Al and Ti 1.5 eV too high. So a change in the barrier for electrons between insulators was no better than predicting none.", "caveats": ["By our own rule, a cell is partly crystallised if its cations' strongest Bragg peak is over half a perfect crystal's. Glassy ones have 0.15 to 0.4 of it, and some lie between.", "The hybrid's gaps of these glasses can miss those of real films by about 2 eV either way. Silica's is 9.9 eV against a measured 8.9 (Afanas'ev and Stesmans, 2000), and MgO's barriers on GaN are 2.3 eV for holes and 0.1 for electrons, against a measured 1.2 and 2.8 (Supardan and colleagues, 2019)."], "quench_ps": 14.4, "partly_crystallised": false, "density_g_cm3": 6.933, "optical_permittivity_zz": 4.11, "gap_ev": {"r2scan": 3.896, "hse06": 4.979, "dielectric_dependent_pbe0": 5.685, "dielectric_dependent_pbe0_with_vibrations": 5.433}, "cations": {"Ta": {"anions_around": 5.789, "median_bond_angstrom": 1.969}, "Y": {"anions_around": 7.231, "median_bond_angstrom": 2.322}}, "largest_force_left_ev_angstrom": 0.027, "structure_from_learned_potential": {"lattice_angstrom": [[11.156, 0.0, 0.0], [0.0, 11.156, 0.0], [0.0, 0.0, 11.156]], "sites_fractional": [["O", 0.3353, 0.6914, 0.8505], ["Ta", 0.4534, 0.9106, 0.1801], ["Ta", 0.9923, 0.342, 0.8532], ["Ta", 0.0498, 0.2891, 0.2009], ["O", 0.6427, 0.2731, 0.9692], ["O", 0.0727, 0.1438, 0.5903], ["O", 0.6677, 0.8052, 0.9056], ["Ta", 0.003, 0.8118, 0.9595], ["Ta", 0.447, 0.9374, 0.4912], ["O", 0.2263, 0.5585, 0.08], ["O", 0.9893, 0.1269, 0.1502], ["O", 0.6659, 0.4265, 0.3413], ["Ta", 0.3303, 0.6671, 0.0164], ["Y", 0.5636, 0.577, 0.2416], ["O", 0.8187, 0.4302, 0.5215], ["O", 0.9506, 0.3579, 0.6924], ["O", 0.8894, 0.0075, 0.7259], ["O", 0.0678, 0.8567, 0.117], ["Y", 0.8639, 0.4916, 0.0795], ["O", 0.7291, 0.1589, 0.4009], ["Y", 0.8338, 0.156, 0.0375], ["Ta", 0.3607, 0.4025, 0.5385], ["O", 0.4114, 0.3467, 0.9753], ["O", 0.4732, 0.5901, 0.0333], ["O", 0.9065, 0.7948, 0.8195], ["O", 0.5607, 0.9711, 0.0695], ["O", 0.5113, 0.8067, 0.5917], ["O", 0.383, 0.5053, 0.2468], ["O", 0.0519, 0.6302, 0.6712], ["Ta", 0.7523, 0.916, 0.8196], ["O", 0.8435, 0.7116, 0.4919], ["O", 0.8584, 0.4535, 0.8816], ["Y", 0.49, 0.1511, 0.0135], ["O", 0.1307, 0.457, 0.8465], ["O", 0.1755, 0.6766, 0.2896], ["O", 0.839, 0.9563, 0.9732], ["O", 0.5616, 0.7796, 0.2016], ["Ta", 0.2398, 0.7112, 0.4594], ["O", 0.3739, 0.7889, 0.3993], ["O", 0.1029, 0.9382, 0.665], ["O", 0.3495, 0.0482, 0.124], ["O", 0.4124, 0.302, 0.4197], ["Y", 0.9569, 0.8056, 0.6288], ["O", 0.7429, 0.0464, 0.1983], ["O", 0.5242, 0.0643, 0.5749], ["O", 0.1896, 0.3495, 0.3167], ["Ta", 0.1115, 0.0121, 0.4888], ["O", 0.1051, 0.8215, 0.4617], ["O", 0.4226, 0.1505, 0.8315], ["Ta", 0.6729, 0.752, 0.5403], ["O", 0.6391, 0.0455, 0.8098], ["O", 0.9816, 0.5499, 0.4047], ["Y", 0.2944, 0.3162, 0.8029], ["O", 0.665, 0.9102, 0.4324], ["O", 0.467, 0.5319, 0.5429], ["O", 0.9759, 0.2707, 0.3491], ["O", 0.1309, 0.2134, 0.826], ["O", 0.0473, 0.471, 0.188], ["O", 0.7939, 0.3001, 0.1747], ["Ta", 0.2176, 0.5105, 0.2576], ["O", 0.7521, 0.8537, 0.6561], ["O", 0.8175, 0.5958, 0.2429], ["O", 0.4544, 0.0019, 0.3296], ["O", 0.3217, 0.5001, 0.73], ["O", 0.6635, 0.4914, 0.089], ["Ta", 0.0374, 0.0731, 0.7587], ["Y", 0.9842, 0.7224, 0.2521], ["Y", 0.331, 0.1946, 0.2834], ["Y", 0.7289, 0.8476, 0.1008], ["O", 0.9406, 0.9905, 0.4473], ["Ta", 0.7903, 0.9955, 0.3557], ["O", 0.8435, 0.8554, 0.2682], ["O", 0.2953, 0.9788, 0.5317], ["Ta", 0.5469, 0.1642, 0.71], ["O", 0.9168, 0.1832, 0.8584], ["Ta", 0.675, 0.27, 0.2854], ["O", 0.1982, 0.2253, 0.1341], ["Ta", 0.5622, 0.4237, 0.9698], ["O", 0.1787, 0.0714, 0.3482], ["O", 0.2067, 0.3515, 0.5958], ["Ta", 0.183, 0.6058, 0.7666], ["O", 0.3329, 0.8107, 0.1065], ["O", 0.6482, 0.6504, 0.4052], ["O", 0.2465, 0.5361, 0.4435], ["O", 0.6721, 0.267, 0.6985], ["O", 0.1222, 0.7048, 0.9057], ["O", 0.2701, 0.6993, 0.626], ["Y", 0.1474, 0.0351, 0.0902], ["O", 0.4356, 0.2962, 0.6591], ["O", 0.0777, 0.9759, 0.9063], ["O", 0.672, 0.6253, 0.6505], ["Y", 0.7564, 0.4409, 0.7072], ["Y", 0.0291, 0.3696, 0.5077], ["Ta", 0.8129, 0.5547, 0.4107], ["O", 0.5308, 0.2303, 0.2044], ["O", 0.5817, 0.4873, 0.8192], ["O", 0.9002, 0.7083, 0.0551], ["O", 0.9745, 0.3257, 0.0345], ["Y", 0.4733, 0.6288, 0.707]]}, "structure_after_r2scan": {"lattice_angstrom": [[11.119, 0.234, -0.028], [0.234, 10.836, 0.166], [-0.028, 0.166, 11.27]], "sites_fractional": [["O", 0.3408, 0.6891, 0.8436], ["Ta", 0.4515, 0.9049, 0.1938], ["Ta", 0.999, 0.3513, 0.8519], ["Ta", 0.034, 0.2805, 0.2068], ["O", 0.6563, 0.2786, 0.9794], ["O", 0.0617, 0.1503, 0.5826], ["O", 0.6715, 0.7881, 0.911], ["Ta", 0.0013, 0.8202, 0.9626], ["Ta", 0.447, 0.9496, 0.4896], ["O", 0.2139, 0.5724, 0.0915], ["O", 0.9937, 0.1163, 0.1466], ["O", 0.6878, 0.427, 0.3303], ["Ta", 0.31, 0.6792, 0.0111], ["Y", 0.5412, 0.5533, 0.2571], ["O", 0.8176, 0.4331, 0.5199], ["O", 0.9565, 0.3725, 0.6911], ["O", 0.8876, 0.006, 0.7297], ["O", 0.0712, 0.8568, 0.1145], ["Y", 0.8621, 0.4946, 0.0742], ["O", 0.7188, 0.1606, 0.4143], ["Y", 0.8429, 0.1574, 0.0278], ["Ta", 0.3552, 0.3954, 0.542], ["O", 0.4176, 0.3384, 0.9802], ["O", 0.4484, 0.5836, 0.0398], ["O", 0.9107, 0.7881, 0.8195], ["O", 0.578, 0.9578, 0.1009], ["O", 0.5058, 0.8041, 0.5797], ["O", 0.3639, 0.4543, 0.2425], ["O", 0.0566, 0.6425, 0.6696], ["Ta", 0.7559, 0.9031, 0.8269], ["O", 0.8418, 0.716, 0.4864], ["O", 0.8588, 0.4626, 0.8787], ["Y", 0.5153, 0.1405, 0.0136], ["O", 0.138, 0.4626, 0.848], ["O", 0.1745, 0.68, 0.2897], ["O", 0.8432, 0.9413, 0.9801], ["O", 0.5463, 0.7535, 0.2052], ["Ta", 0.2464, 0.7146, 0.4506], ["O", 0.3729, 0.8022, 0.3816], ["O", 0.1029, 0.939, 0.6628], ["O", 0.3638, 0.0584, 0.1223], ["O", 0.4023, 0.2804, 0.4348], ["Y", 0.9518, 0.8171, 0.6257], ["O", 0.7514, 0.0937, 0.2086], ["O", 0.5275, 0.0584, 0.587], ["O", 0.1665, 0.3418, 0.3295], ["Ta", 0.1127, 0.0163, 0.4838], ["O", 0.1086, 0.8268, 0.458], ["O", 0.4297, 0.1424, 0.8411], ["Ta", 0.6743, 0.7524, 0.5377], ["O", 0.6457, 0.0456, 0.837], ["O", 0.9801, 0.5485, 0.3922], ["Y", 0.2996, 0.312, 0.8124], ["O", 0.6605, 0.9129, 0.4288], ["O", 0.4641, 0.5256, 0.5317], ["O", 0.9595, 0.2543, 0.3541], ["O", 0.1348, 0.2112, 0.8206], ["O", 0.0376, 0.4682, 0.185], ["O", 0.8258, 0.3118, 0.169], ["Ta", 0.201, 0.5031, 0.2595], ["O", 0.7416, 0.854, 0.6617], ["O", 0.8102, 0.6181, 0.234], ["O", 0.4547, 0.0158, 0.3299], ["O", 0.3234, 0.4959, 0.7233], ["O", 0.6567, 0.5085, 0.0916], ["Ta", 0.0349, 0.077, 0.7538], ["Y", 0.9815, 0.7298, 0.2512], ["Y", 0.3413, 0.2192, 0.2682], ["Y", 0.7199, 0.7934, 0.1041], ["O", 0.9335, 0.9853, 0.4513], ["Ta", 0.7882, 0.0008, 0.3584], ["O", 0.832, 0.871, 0.2524], ["O", 0.2924, 0.9873, 0.5321], ["Ta", 0.5521, 0.1589, 0.7182], ["O", 0.9173, 0.1914, 0.8483], ["Ta", 0.6979, 0.2605, 0.2755], ["O", 0.19, 0.2308, 0.1381], ["Ta", 0.5587, 0.4305, 0.9769], ["O", 0.175, 0.071, 0.3427], ["O", 0.2027, 0.352, 0.599], ["Ta", 0.1892, 0.6127, 0.7629], ["O", 0.33, 0.8266, 0.0964], ["O", 0.6431, 0.6473, 0.4078], ["O", 0.2485, 0.5333, 0.4374], ["O", 0.6763, 0.2601, 0.7025], ["O", 0.1347, 0.7127, 0.9067], ["O", 0.2751, 0.7016, 0.6158], ["Y", 0.1622, 0.036, 0.0871], ["O", 0.4378, 0.2921, 0.6683], ["O", 0.0781, 0.9798, 0.9048], ["O", 0.6702, 0.6221, 0.6501], ["Y", 0.758, 0.4373, 0.7071], ["Y", 0.0259, 0.3595, 0.5059], ["Ta", 0.8093, 0.5549, 0.4007], ["O", 0.5452, 0.2511, 0.2049], ["O", 0.5786, 0.4885, 0.8245], ["O", 0.9101, 0.7028, 0.0545], ["O", 0.9868, 0.3234, 0.0244], ["Y", 0.4712, 0.6253, 0.6965]]}, "run_times": ["r²SCAN and HSE06 on the channel's crystal in our DFT code (8 atoms): 8 s on 16 vCPUs (Intel Xeon).", "melt, quench and vibrations of the glass with PET-MAD, 6 runs (99 atoms): 1,060 to 2,200 s each on 4 vCPUs (AMD EPYC, Intel Xeon).", "r²SCAN relaxation of the glass in our DFT code, 6 runs (99 atoms): 220 to 513 s each on 16 vCPUs (AMD EPYC, Intel Xeon).", "levels of the glass in our DFT code, once with HSE06 and twice with dielectric-dependent PBE0, 6 runs (99 atoms): 176 to 459 s each on 16 vCPUs (AMD EPYC, Intel Xeon).", "melt and quench of the insulator on the channel with PET-MAD, 10 runs (273 atoms): 1,175 to 2,125 s each on 16 vCPUs (AMD EPYC, Intel Xeon).", "r²SCAN relaxation of the stack in our DFT code, 10 runs (369 atoms): 215 to 579 s each on 16 vCPUs (AMD EPYC, Intel Xeon)."]}